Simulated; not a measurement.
{"formula": "Rb2U2S5", "space_group": "Cmce", "property": "band gap", "method": {"name": "HSE06, without phonons or spin–orbit coupling", "program": "dft", "known_error": "We have no test on such magnets, and in our tests on four magnetic dioxides of actinides HSE06 missed the measured gap by 0.3 eV on average."}, "notes": ["Whether the gap is direct is judged in the zone of the magnetic cell, which is twice as large as the crystal's primitive cell and folds its bands.", "Spin–orbit coupling, which is left out, splits a partly filled f shell, and may change this gap markedly.", "The remaining notes are on the crystal's structure and ground state.", "A partly filled 5f shell has several states in r²SCAN, and a calculation can end in one that is up to 0.1 eV per atom above the lowest, with another gap and another ranking of the magnetic orders.", "The ground state's moments on uranium are the spins alone, without the orbital moments that spin–orbit coupling brings. The real moments on uranium, and their order, may be quite different, or they may vanish.", "r²SCAN puts the filled 5f levels of uranium too high and the empty ones too low, so the real gap may be much wider than r²SCAN's.", "r²SCAN+rVV10 can choose the wrong magnetic order, or give one to a crystal that really has none."], "caution": "The crystal's structure or ground state is in some doubt; see the notes after the results.", "values": {"band_gap_eV": 2.02, "gap_type": "direct", "least_direct_gap_eV": 2.02, "band_gap_with_spin_orbit_eV": null}, "structure": {"cell": {"a": 15.843, "b": 7.669, "c": 7.678}, "sites": [["Rb", "8d", 0.2076, 0, 0], ["U", "8f", 0, 0.1637, 0.3366], ["S", "4a", 0, 0, 0], ["S", "16g", 0.1079, 0.1441, 0.644]], "relaxed_in": "r²SCAN+rVV10", "starting_structure": "a calculated one from the Alexandria database"}, "ground_state": {"method": "r²SCAN+rVV10", "program": "dft", "energy_above_hull_meV_per_atom": 0, "band_gap_eV": 0.71, "band_gap_with_spin_orbit_eV": 0.56, "magnetic_order": "antiferromagnetic"}, "notes_on_the_results": {"notes": ["HSE06 with spin–orbit coupling isn't set up here for magnets. The change that the coupling makes in r²SCAN+rVV10 would leave a gap of 1.87 eV, but what it does to this partly filled shell there needn't hold in HSE06.", "The remaining notes are on the crystal's structure and ground state.", "Against the structure on which the magnetic orders were first compared, the lowest one's relaxation strains the crystal by up to 1.2% and shifts atoms by up to 0.09 Å.", "The ground state's band edges weren't searched for again with spin–orbit coupling, so its gap with that may be too wide."]}, "run_times": {"this_property": ["HSE06 single point with band energies, 2 runs (36 atoms, 8 k-points, bands at 4 k-points, spin-polarised): 22 to 35 min each on 32 vCPUs (Intel Xeon).", "PBEsol+U single point, 2 runs (36 atoms, 4 k-points, spin-polarised): 1.7 to 13 min each on 4 vCPUs (Intel Xeon).", "PBEsol+U search for the lowest filling of the orbitals (36 atoms, 4 k-points, spin-polarised, light settings): 23 min on 4 vCPUs (Intel Xeon).", "Together these used 33 vCPU-hours."]}}